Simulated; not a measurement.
{"series": "dissociative adsorption, as the face changes (reaction: H₂S(g) → SH* + H*; crystal: Si; cover of the other sites: H)", "what_changes": "the face", "about": "These values are gathered from the members' own records, and the series may have further members that aren't given here. A pair of members is compared in the methods that have both. The methods disagree on it if two put it in opposite orders, each by more than any stated margin, and it's otherwise too close to tell if one is within that margin. Signs are counted likewise. A percentage is null where the mean size is within the margin. Agreement between methods doesn't show that they're right.", "quantities": [{"quantity": "the barrier from the lowest earlier minimum on the surface to the saddle, in eV", "methods_and_checks": [{"for": ["(001)-2×1 with rebonded SB steps, at two neighbouring rebonded atoms at a step's foot (bare Si and bare Si)"], "about": "Plane-wave PAW DFT on slabs in the DFT code, with no zero-point terms. A learned potential proposed the structures, r²SCAN+rVV10 converged them, and any other method is a single point on those. This sort of step missed our check against measurements. Against 3 measured activation energies of hydrides' and HCl's sticking on Si(001) and Ge(001), with zero-point terms added and the lowest of our mechanisms for each, r²SCAN+rVV10 was off by 0.33 eV on average (98% of their mean size), and too low in each. On the same structures the error was 0.26 eV (77%) in HSE06-D3(BJ), 0.21 eV (62%) in rev-vdW-DF2, 0.19 eV (57%) in RPBE. An apparent activation energy of sticking is only a rough measure of the saddle's energy from the gas. RPBE has no dispersion term, so can put a state that dispersion binds, as it does a large adsorbed molecule, far too high. The methods' agreement is therefore also counted without it."}, {"for": ["(001)-2×1, at the two atoms of one dimer (bare Si and bare Si)", "(110), at two bonded surface atoms (bare Si and bare Si)"], "about": "Plane-wave PAW DFT on slabs in the DFT code, with no zero-point terms. A learned potential proposed the structures, r²SCAN+rVV10 converged them, and any other method is a single point on those. This sort of step missed our check against measurements. Against 3 measured activation energies of hydrides' and HCl's sticking on Si(001) and Ge(001), with zero-point terms added and the lowest of our mechanisms for each, r²SCAN+rVV10 was off by 0.33 eV on average (98% of their mean size), and too low in each. On the same structures the error was 0.26 eV (77%) in HSE06-D3(BJ), 0.21 eV (62%) in rev-vdW-DF2, 0.19 eV (57%) in RPBE. An apparent activation energy of sticking is only a rough measure of the saddle's energy from the gas. RPBE has no dispersion term, so can put a state that dispersion binds, as it does a large adsorbed molecule, far too high. The methods' agreement is therefore also counted without it. A value “on a cluster” is a hybrid's on the slab, corrected to the named method on a cluster that is cut from it, and so isn't independent of that hybrid's."}], "members": [{"member": "(001)-2×1 with rebonded SB steps, at two neighbouring rebonded atoms at a step's foot (bare Si and bare Si)", "note": "Its own record lists a doubt. Its saddle is very loose, or another motion's.", "r²SCAN+rVV10": 0.02, "HSE06-D3(BJ)": 0.02, "rev-vdW-DF2": 0.02, "RPBE": 0.02}, {"member": "(001)-2×1, at the two atoms of one dimer (bare Si and bare Si)", "r²SCAN+rVV10": 0.06, "CCSD(T) on a cluster": 0.16, "HSE06-D3(BJ)": 0.08, "rev-vdW-DF2": 0.06, "RPBE": 0.06, "ωB97M-V on a cluster": 0.19}, {"member": "(110), at two bonded surface atoms (bare Si and bare Si)", "r²SCAN+rVV10": 0.15, "CCSD(T) on a cluster": 0.29, "HSE06-D3(BJ)": 0.2, "rev-vdW-DF2": 0.17, "RPBE": 0.13, "ωB97M-V on a cluster": 0.34}], "agreement": {"margin": 0.03, "all methods but RPBE and CCSD(T) on a cluster and ωB97M-V on a cluster": {"on_each_member's_sign": {"agree": 2, "disagree": 0, "too_close_to_tell": 1}, "on_each_pair's_order": {"agree": 3, "disagree": 0}}, "all methods": {"on_each_member's_sign": {"agree": 2, "disagree": 0, "too_close_to_tell": 1}, "on_each_pair's_order": {"agree": 3, "disagree": 0}}, "HSE06-D3(BJ) against r²SCAN+rVV10": {"on_each_member's_sign": {"agree": 2, "disagree": 0, "too_close_to_tell": 1}, "on_each_pair's_order": {"agree": 3, "disagree": 0}, "mean_difference": 0.0233, "mean_absolute_difference_as_percent_of_the_mean_size": 30.4, "mean_absolute_difference_in_changes_between_members_as_percent_of_their_mean_size": 38.5}, "rev-vdW-DF2 against r²SCAN+rVV10": {"on_each_member's_sign": {"agree": 2, "disagree": 0, "too_close_to_tell": 1}, "on_each_pair's_order": {"agree": 3, "disagree": 0}, "mean_difference": 0.00667, "mean_absolute_difference_as_percent_of_the_mean_size": 8.7, "mean_absolute_difference_in_changes_between_members_as_percent_of_their_mean_size": 15.4}, "RPBE against r²SCAN+rVV10": {"on_each_member's_sign": {"agree": 2, "disagree": 0, "too_close_to_tell": 1}, "on_each_pair's_order": {"agree": 3, "disagree": 0}, "mean_difference": -0.00667, "mean_absolute_difference_as_percent_of_the_mean_size": 8.7, "mean_absolute_difference_in_changes_between_members_as_percent_of_their_mean_size": 15.4}, "CCSD(T) on a cluster against r²SCAN+rVV10": {"on_each_member's_sign": {"agree": 2, "disagree": 0}, "on_each_pair's_order": {"agree": 1, "disagree": 0}, "mean_difference": 0.12, "mean_absolute_difference_as_percent_of_the_mean_size": 114.3, "mean_absolute_difference_in_changes_between_members_as_percent_of_their_mean_size": 44.4}, "ωB97M-V on a cluster against r²SCAN+rVV10": {"on_each_member's_sign": {"agree": 2, "disagree": 0}, "on_each_pair's_order": {"agree": 1, "disagree": 0}, "mean_difference": 0.16, "mean_absolute_difference_as_percent_of_the_mean_size": 152.4, "mean_absolute_difference_in_changes_between_members_as_percent_of_their_mean_size": 66.7}}}, {"quantity": "the largest rise on the whole way from the reactants to the products, any desorption included, in eV", "methods_and_checks": [{"for": ["(001)-2×1 with rebonded SB steps, at two neighbouring rebonded atoms at a step's foot (bare Si and bare Si)"], "about": "Plane-wave PAW DFT on slabs in the DFT code, with no zero-point terms. A learned potential proposed the structures, r²SCAN+rVV10 converged them, and any other method is a single point on those. This sort of step missed our check against measurements. Against 3 measured activation energies of hydrides' and HCl's sticking on Si(001) and Ge(001), with zero-point terms added and the lowest of our mechanisms for each, r²SCAN+rVV10 was off by 0.33 eV on average (98% of their mean size), and too low in each. On the same structures the error was 0.26 eV (77%) in HSE06-D3(BJ), 0.21 eV (62%) in rev-vdW-DF2, 0.19 eV (57%) in RPBE. An apparent activation energy of sticking is only a rough measure of the saddle's energy from the gas. RPBE has no dispersion term, so can put a state that dispersion binds, as it does a large adsorbed molecule, far too high. The methods' agreement is therefore also counted without it."}, {"for": ["(001)-2×1, at the two atoms of one dimer (bare Si and bare Si)", "(110), at two bonded surface atoms (bare Si and bare Si)"], "about": "Plane-wave PAW DFT on slabs in the DFT code, with no zero-point terms. A learned potential proposed the structures, r²SCAN+rVV10 converged them, and any other method is a single point on those. This sort of step missed our check against measurements. Against 3 measured activation energies of hydrides' and HCl's sticking on Si(001) and Ge(001), with zero-point terms added and the lowest of our mechanisms for each, r²SCAN+rVV10 was off by 0.33 eV on average (98% of their mean size), and too low in each. On the same structures the error was 0.26 eV (77%) in HSE06-D3(BJ), 0.21 eV (62%) in rev-vdW-DF2, 0.19 eV (57%) in RPBE. An apparent activation energy of sticking is only a rough measure of the saddle's energy from the gas. RPBE has no dispersion term, so can put a state that dispersion binds, as it does a large adsorbed molecule, far too high. The methods' agreement is therefore also counted without it. A value “on a cluster” is a hybrid's on the slab, corrected to the named method on a cluster that is cut from it, and so isn't independent of that hybrid's."}], "members": [{"member": "(001)-2×1 with rebonded SB steps, at two neighbouring rebonded atoms at a step's foot (bare Si and bare Si)", "note": "Its own record lists a doubt. Its saddle is very loose, or another motion's.", "r²SCAN+rVV10": 0.02, "HSE06-D3(BJ)": 0.02, "rev-vdW-DF2": 0.02, "RPBE": 0.02}, {"member": "(001)-2×1, at the two atoms of one dimer (bare Si and bare Si)", "r²SCAN+rVV10": 0.06, "CCSD(T) on a cluster": 0.16, "HSE06-D3(BJ)": 0.08, "rev-vdW-DF2": 0.06, "RPBE": 0.06, "ωB97M-V on a cluster": 0.19}, {"member": "(110), at two bonded surface atoms (bare Si and bare Si)", "r²SCAN+rVV10": 0.15, "CCSD(T) on a cluster": 0.29, "HSE06-D3(BJ)": 0.2, "rev-vdW-DF2": 0.17, "RPBE": 0.13, "ωB97M-V on a cluster": 0.34}], "agreement": {"margin": 0.03, "all methods but RPBE and CCSD(T) on a cluster and ωB97M-V on a cluster": {"on_each_member's_sign": {"agree": 2, "disagree": 0, "too_close_to_tell": 1}, "on_each_pair's_order": {"agree": 3, "disagree": 0}}, "all methods": {"on_each_member's_sign": {"agree": 2, "disagree": 0, "too_close_to_tell": 1}, "on_each_pair's_order": {"agree": 3, "disagree": 0}}, "HSE06-D3(BJ) against r²SCAN+rVV10": {"on_each_member's_sign": {"agree": 2, "disagree": 0, "too_close_to_tell": 1}, "on_each_pair's_order": {"agree": 3, "disagree": 0}, "mean_difference": 0.0233, "mean_absolute_difference_as_percent_of_the_mean_size": 30.4, "mean_absolute_difference_in_changes_between_members_as_percent_of_their_mean_size": 38.5}, "rev-vdW-DF2 against r²SCAN+rVV10": {"on_each_member's_sign": {"agree": 2, "disagree": 0, "too_close_to_tell": 1}, "on_each_pair's_order": {"agree": 3, "disagree": 0}, "mean_difference": 0.00667, "mean_absolute_difference_as_percent_of_the_mean_size": 8.7, "mean_absolute_difference_in_changes_between_members_as_percent_of_their_mean_size": 15.4}, "RPBE against r²SCAN+rVV10": {"on_each_member's_sign": {"agree": 2, "disagree": 0, "too_close_to_tell": 1}, "on_each_pair's_order": {"agree": 3, "disagree": 0}, "mean_difference": -0.00667, "mean_absolute_difference_as_percent_of_the_mean_size": 8.7, "mean_absolute_difference_in_changes_between_members_as_percent_of_their_mean_size": 15.4}, "CCSD(T) on a cluster against r²SCAN+rVV10": {"on_each_member's_sign": {"agree": 2, "disagree": 0}, "on_each_pair's_order": {"agree": 1, "disagree": 0}, "mean_difference": 0.12, "mean_absolute_difference_as_percent_of_the_mean_size": 114.3, "mean_absolute_difference_in_changes_between_members_as_percent_of_their_mean_size": 44.4}, "ωB97M-V on a cluster against r²SCAN+rVV10": {"on_each_member's_sign": {"agree": 2, "disagree": 0}, "on_each_pair's_order": {"agree": 1, "disagree": 0}, "mean_difference": 0.16, "mean_absolute_difference_as_percent_of_the_mean_size": 152.4, "mean_absolute_difference_in_changes_between_members_as_percent_of_their_mean_size": 66.7}}}, {"quantity": "the saddle's energy from the gas, in eV", "methods_and_checks": [{"for": ["(001)-2×1 with rebonded SB steps, at two neighbouring rebonded atoms at a step's foot (bare Si and bare Si)"], "about": "Plane-wave PAW DFT on slabs in the DFT code, with no zero-point terms. A learned potential proposed the structures, r²SCAN+rVV10 converged them, and any other method is a single point on those. This sort of step missed our check against measurements. Against 3 measured activation energies of hydrides' and HCl's sticking on Si(001) and Ge(001), with zero-point terms added and the lowest of our mechanisms for each, r²SCAN+rVV10 was off by 0.33 eV on average (98% of their mean size), and too low in each. On the same structures the error was 0.26 eV (77%) in HSE06-D3(BJ), 0.21 eV (62%) in rev-vdW-DF2, 0.19 eV (57%) in RPBE. An apparent activation energy of sticking is only a rough measure of the saddle's energy from the gas. RPBE has no dispersion term, so can put a state that dispersion binds, as it does a large adsorbed molecule, far too high. The methods' agreement is therefore also counted without it."}, {"for": ["(001)-2×1, at the two atoms of one dimer (bare Si and bare Si)", "(110), at two bonded surface atoms (bare Si and bare Si)"], "about": "Plane-wave PAW DFT on slabs in the DFT code, with no zero-point terms. A learned potential proposed the structures, r²SCAN+rVV10 converged them, and any other method is a single point on those. This sort of step missed our check against measurements. Against 3 measured activation energies of hydrides' and HCl's sticking on Si(001) and Ge(001), with zero-point terms added and the lowest of our mechanisms for each, r²SCAN+rVV10 was off by 0.33 eV on average (98% of their mean size), and too low in each. On the same structures the error was 0.26 eV (77%) in HSE06-D3(BJ), 0.21 eV (62%) in rev-vdW-DF2, 0.19 eV (57%) in RPBE. An apparent activation energy of sticking is only a rough measure of the saddle's energy from the gas. RPBE has no dispersion term, so can put a state that dispersion binds, as it does a large adsorbed molecule, far too high. The methods' agreement is therefore also counted without it. A value “on a cluster” is a hybrid's on the slab, corrected to the named method on a cluster that is cut from it, and so isn't independent of that hybrid's."}], "members": [{"member": "(001)-2×1 with rebonded SB steps, at two neighbouring rebonded atoms at a step's foot (bare Si and bare Si)", "note": "Its own record lists a doubt. Its saddle is very loose, or another motion's.", "r²SCAN+rVV10": -0.55, "HSE06-D3(BJ)": -0.66, "rev-vdW-DF2": -0.72, "RPBE": -0.31}, {"member": "(001)-2×1, at the two atoms of one dimer (bare Si and bare Si)", "r²SCAN+rVV10": -0.67, "CCSD(T) on a cluster": -0.49, "HSE06-D3(BJ)": -0.74, "rev-vdW-DF2": -0.62, "RPBE": -0.24, "ωB97M-V on a cluster": -0.58}, {"member": "(110), at two bonded surface atoms (bare Si and bare Si)", "r²SCAN+rVV10": -0.72, "CCSD(T) on a cluster": -0.52, "HSE06-D3(BJ)": -0.77, "rev-vdW-DF2": -0.63, "RPBE": -0.15, "ωB97M-V on a cluster": -0.54}], "agreement": {"margin": 0.03, "all methods but RPBE and CCSD(T) on a cluster and ωB97M-V on a cluster": {"on_each_member's_sign": {"agree": 3, "disagree": 0}, "on_each_pair's_order": {"agree": 0, "disagree": 2, "too_close_to_tell": 1}}, "all methods": {"on_each_member's_sign": {"agree": 3, "disagree": 0}, "on_each_pair's_order": {"agree": 0, "disagree": 3}}, "HSE06-D3(BJ) against r²SCAN+rVV10": {"on_each_member's_sign": {"agree": 3, "disagree": 0}, "on_each_pair's_order": {"agree": 2, "disagree": 0, "too_close_to_tell": 1}, "mean_difference": -0.0767, "mean_absolute_difference_as_percent_of_the_mean_size": 11.9, "mean_absolute_difference_in_changes_between_members_as_percent_of_their_mean_size": 35.3}, "rev-vdW-DF2 against r²SCAN+rVV10": {"on_each_member's_sign": {"agree": 3, "disagree": 0}, "on_each_pair's_order": {"agree": 0, "disagree": 2, "too_close_to_tell": 1}, "mean_difference": -0.01, "mean_absolute_difference_as_percent_of_the_mean_size": 16.0, "mean_absolute_difference_in_changes_between_members_as_percent_of_their_mean_size": 152.9}, "RPBE against r²SCAN+rVV10": {"on_each_member's_sign": {"agree": 3, "disagree": 0}, "on_each_pair's_order": {"agree": 0, "disagree": 3}, "mean_difference": 0.413, "mean_absolute_difference_as_percent_of_the_mean_size": 63.9, "mean_absolute_difference_in_changes_between_members_as_percent_of_their_mean_size": 194.1}, "CCSD(T) on a cluster against r²SCAN+rVV10": {"on_each_member's_sign": {"agree": 2, "disagree": 0}, "on_each_pair's_order": {"agree": 0, "disagree": 0, "too_close_to_tell": 1}, "mean_difference": 0.19, "mean_absolute_difference_as_percent_of_the_mean_size": 27.3, "mean_absolute_difference_in_changes_between_members_as_percent_of_their_mean_size": 40.0}, "ωB97M-V on a cluster against r²SCAN+rVV10": {"on_each_member's_sign": {"agree": 2, "disagree": 0}, "on_each_pair's_order": {"agree": 0, "disagree": 1}, "mean_difference": 0.135, "mean_absolute_difference_as_percent_of_the_mean_size": 19.4, "mean_absolute_difference_in_changes_between_members_as_percent_of_their_mean_size": 180.0}}}, {"quantity": "the adsorption energy, in eV", "methods_and_checks": [{"for": ["(001)-2×1 with rebonded SB steps, at two neighbouring rebonded atoms at a step's foot (bare Si and bare Si)"], "about": "Plane-wave PAW DFT on slabs in the DFT code, with no zero-point terms. A learned potential proposed the structures, r²SCAN+rVV10 converged them, and any other method is a single point on those. This sort of step missed our check against measurements. Against 3 measured activation energies of hydrides' and HCl's sticking on Si(001) and Ge(001), with zero-point terms added and the lowest of our mechanisms for each, r²SCAN+rVV10 was off by 0.33 eV on average (98% of their mean size), and too low in each. On the same structures the error was 0.26 eV (77%) in HSE06-D3(BJ), 0.21 eV (62%) in rev-vdW-DF2, 0.19 eV (57%) in RPBE. An apparent activation energy of sticking is only a rough measure of the saddle's energy from the gas. RPBE has no dispersion term, so can put a state that dispersion binds, as it does a large adsorbed molecule, far too high. The methods' agreement is therefore also counted without it."}, {"for": ["(001)-2×1, at the two atoms of one dimer (bare Si and bare Si)", "(110), at two bonded surface atoms (bare Si and bare Si)"], "about": "Plane-wave PAW DFT on slabs in the DFT code, with no zero-point terms. A learned potential proposed the structures, r²SCAN+rVV10 converged them, and any other method is a single point on those. This sort of step missed our check against measurements. Against 3 measured activation energies of hydrides' and HCl's sticking on Si(001) and Ge(001), with zero-point terms added and the lowest of our mechanisms for each, r²SCAN+rVV10 was off by 0.33 eV on average (98% of their mean size), and too low in each. On the same structures the error was 0.26 eV (77%) in HSE06-D3(BJ), 0.21 eV (62%) in rev-vdW-DF2, 0.19 eV (57%) in RPBE. An apparent activation energy of sticking is only a rough measure of the saddle's energy from the gas. RPBE has no dispersion term, so can put a state that dispersion binds, as it does a large adsorbed molecule, far too high. The methods' agreement is therefore also counted without it. A value “on a cluster” is a hybrid's on the slab, corrected to the named method on a cluster that is cut from it, and so isn't independent of that hybrid's."}], "members": [{"member": "(001)-2×1 with rebonded SB steps, at two neighbouring rebonded atoms at a step's foot (bare Si and bare Si)", "note": "Its own record lists a doubt.", "r²SCAN+rVV10": -0.57, "HSE06-D3(BJ)": -0.67, "rev-vdW-DF2": -0.75, "RPBE": -0.33}, {"member": "(001)-2×1, at the two atoms of one dimer (bare Si and bare Si)", "r²SCAN+rVV10": -0.73, "CCSD(T) on a cluster": -0.65, "HSE06-D3(BJ)": -0.82, "rev-vdW-DF2": -0.68, "RPBE": -0.3, "ωB97M-V on a cluster": -0.77}, {"member": "(110), at two bonded surface atoms (bare Si and bare Si)", "r²SCAN+rVV10": -0.87, "CCSD(T) on a cluster": -0.8, "HSE06-D3(BJ)": -0.96, "rev-vdW-DF2": -0.8, "RPBE": -0.27, "ωB97M-V on a cluster": -0.89}], "agreement": {"margin": 0.03, "all methods but RPBE and CCSD(T) on a cluster and ωB97M-V on a cluster": {"on_each_member's_sign": {"agree": 3, "disagree": 0}, "on_each_pair's_order": {"agree": 2, "disagree": 1}}, "all methods": {"on_each_member's_sign": {"agree": 3, "disagree": 0}, "on_each_pair's_order": {"agree": 0, "disagree": 2, "too_close_to_tell": 1}}, "HSE06-D3(BJ) against r²SCAN+rVV10": {"on_each_member's_sign": {"agree": 3, "disagree": 0}, "on_each_pair's_order": {"agree": 3, "disagree": 0}, "mean_difference": -0.0933, "mean_absolute_difference_as_percent_of_the_mean_size": 12.9, "mean_absolute_difference_in_changes_between_members_as_percent_of_their_mean_size": 3.3}, "rev-vdW-DF2 against r²SCAN+rVV10": {"on_each_member's_sign": {"agree": 3, "disagree": 0}, "on_each_pair's_order": {"agree": 2, "disagree": 1}, "mean_difference": -0.02, "mean_absolute_difference_as_percent_of_the_mean_size": 13.8, "mean_absolute_difference_in_changes_between_members_as_percent_of_their_mean_size": 83.3}, "RPBE against r²SCAN+rVV10": {"on_each_member's_sign": {"agree": 3, "disagree": 0}, "on_each_pair's_order": {"agree": 0, "disagree": 1, "too_close_to_tell": 2}, "mean_difference": 0.423, "mean_absolute_difference_as_percent_of_the_mean_size": 58.5, "mean_absolute_difference_in_changes_between_members_as_percent_of_their_mean_size": 120.0}, "CCSD(T) on a cluster against r²SCAN+rVV10": {"on_each_member's_sign": {"agree": 2, "disagree": 0}, "on_each_pair's_order": {"agree": 1, "disagree": 0}, "mean_difference": 0.075, "mean_absolute_difference_as_percent_of_the_mean_size": 9.4, "mean_absolute_difference_in_changes_between_members_as_percent_of_their_mean_size": 7.1}, "ωB97M-V on a cluster against r²SCAN+rVV10": {"on_each_member's_sign": {"agree": 2, "disagree": 0}, "on_each_pair's_order": {"agree": 1, "disagree": 0}, "mean_difference": -0.03, "mean_absolute_difference_as_percent_of_the_mean_size": 3.8, "mean_absolute_difference_in_changes_between_members_as_percent_of_their_mean_size": 14.3}}}, {"quantity": "the reaction energy, in eV", "methods_and_checks": [{"for": ["(001)-2×1 with rebonded SB steps, at two neighbouring rebonded atoms at a step's foot (bare Si and bare Si)"], "about": "Plane-wave PAW DFT on slabs in the DFT code, with no zero-point terms. A learned potential proposed the structures, r²SCAN+rVV10 converged them, and any other method is a single point on those. This sort of step missed our check against measurements. Against 3 measured activation energies of hydrides' and HCl's sticking on Si(001) and Ge(001), with zero-point terms added and the lowest of our mechanisms for each, r²SCAN+rVV10 was off by 0.33 eV on average (98% of their mean size), and too low in each. On the same structures the error was 0.26 eV (77%) in HSE06-D3(BJ), 0.21 eV (62%) in rev-vdW-DF2, 0.19 eV (57%) in RPBE. An apparent activation energy of sticking is only a rough measure of the saddle's energy from the gas. RPBE has no dispersion term, so can put a state that dispersion binds, as it does a large adsorbed molecule, far too high. The methods' agreement is therefore also counted without it."}, {"for": ["(001)-2×1, at the two atoms of one dimer (bare Si and bare Si)", "(110), at two bonded surface atoms (bare Si and bare Si)"], "about": "Plane-wave PAW DFT on slabs in the DFT code, with no zero-point terms. A learned potential proposed the structures, r²SCAN+rVV10 converged them, and any other method is a single point on those. This sort of step missed our check against measurements. Against 3 measured activation energies of hydrides' and HCl's sticking on Si(001) and Ge(001), with zero-point terms added and the lowest of our mechanisms for each, r²SCAN+rVV10 was off by 0.33 eV on average (98% of their mean size), and too low in each. On the same structures the error was 0.26 eV (77%) in HSE06-D3(BJ), 0.21 eV (62%) in rev-vdW-DF2, 0.19 eV (57%) in RPBE. An apparent activation energy of sticking is only a rough measure of the saddle's energy from the gas. RPBE has no dispersion term, so can put a state that dispersion binds, as it does a large adsorbed molecule, far too high. The methods' agreement is therefore also counted without it. A value “on a cluster” is a hybrid's on the slab, corrected to the named method on a cluster that is cut from it, and so isn't independent of that hybrid's."}], "members": [{"member": "(001)-2×1 with rebonded SB steps, at two neighbouring rebonded atoms at a step's foot (bare Si and bare Si)", "note": "Its own record lists a doubt.", "r²SCAN+rVV10": -2.87, "HSE06-D3(BJ)": -2.91, "rev-vdW-DF2": -2.82, "RPBE": -2.45}, {"member": "(001)-2×1, at the two atoms of one dimer (bare Si and bare Si)", "r²SCAN+rVV10": -2.76, "CCSD(T) on a cluster": -2.71, "HSE06-D3(BJ)": -2.76, "rev-vdW-DF2": -2.53, "RPBE": -2.18, "ωB97M-V on a cluster": -2.8}, {"member": "(110), at two bonded surface atoms (bare Si and bare Si)", "r²SCAN+rVV10": -2.79, "CCSD(T) on a cluster": -2.77, "HSE06-D3(BJ)": -2.79, "rev-vdW-DF2": -2.54, "RPBE": -2.08, "ωB97M-V on a cluster": -2.81}], "agreement": {"margin": 0.03, "all methods but RPBE and CCSD(T) on a cluster and ωB97M-V on a cluster": {"on_each_member's_sign": {"agree": 3, "disagree": 0}, "on_each_pair's_order": {"agree": 2, "disagree": 0, "too_close_to_tell": 1}}, "all methods": {"on_each_member's_sign": {"agree": 3, "disagree": 0}, "on_each_pair's_order": {"agree": 2, "disagree": 1}}, "HSE06-D3(BJ) against r²SCAN+rVV10": {"on_each_member's_sign": {"agree": 3, "disagree": 0}, "on_each_pair's_order": {"agree": 2, "disagree": 0, "too_close_to_tell": 1}, "mean_difference": -0.0133, "mean_absolute_difference_as_percent_of_the_mean_size": 0.5, "mean_absolute_difference_in_changes_between_members_as_percent_of_their_mean_size": 36.4}, "rev-vdW-DF2 against r²SCAN+rVV10": {"on_each_member's_sign": {"agree": 3, "disagree": 0}, "on_each_pair's_order": {"agree": 2, "disagree": 0, "too_close_to_tell": 1}, "mean_difference": 0.177, "mean_absolute_difference_as_percent_of_the_mean_size": 6.3, "mean_absolute_difference_in_changes_between_members_as_percent_of_their_mean_size": 181.8}, "RPBE against r²SCAN+rVV10": {"on_each_member's_sign": {"agree": 3, "disagree": 0}, "on_each_pair's_order": {"agree": 2, "disagree": 0, "too_close_to_tell": 1}, "mean_difference": 0.57, "mean_absolute_difference_as_percent_of_the_mean_size": 20.3, "mean_absolute_difference_in_changes_between_members_as_percent_of_their_mean_size": 263.6}, "CCSD(T) on a cluster against r²SCAN+rVV10": {"on_each_member's_sign": {"agree": 2, "disagree": 0}, "on_each_pair's_order": {"agree": 0, "disagree": 0, "too_close_to_tell": 1}, "mean_difference": 0.035, "mean_absolute_difference_as_percent_of_the_mean_size": 1.3, "mean_absolute_difference_in_changes_between_members_as_percent_of_their_mean_size": 100.0}, "ωB97M-V on a cluster against r²SCAN+rVV10": {"on_each_member's_sign": {"agree": 2, "disagree": 0}, "on_each_pair's_order": {"agree": 0, "disagree": 0, "too_close_to_tell": 1}, "mean_difference": -0.03, "mean_absolute_difference_as_percent_of_the_mean_size": 1.1, "mean_absolute_difference_in_changes_between_members_as_percent_of_their_mean_size": 66.7}}}]}